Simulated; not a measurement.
{"formula": "LaIr2SnP", "space_group": "P4/nmm", "property": "Mössbauer parameters", "of": {"nucleus": "193Ir"}, "method": {"name": "r²SCAN", "program": "dft", "known_error": "These runs use's own PAW data, which differ from the ground state's."}, "notes": ["Spin–orbit coupling is left out, which can move the gradients at and beside Ir and Sn. In our tests it moved some heavy elements' by next to nothing, and Bi's in Bi₂Se₃ by over half."], "values": {"sites": {"Ir1": {"isomer_shift_mm_per_s": -0.85, "quadrupole_splitting_mm_per_s": -1.5, "Vzz_1e21_V_per_m2": -9.74, "asymmetry": 0, "Vzz_axis": "along c"}, "Ir2": {"isomer_shift_mm_per_s": 0.38, "quadrupole_splitting_mm_per_s": -2.95, "Vzz_1e21_V_per_m2": -19.2, "asymmetry": 0, "Vzz_axis": "along c (towards a neighbouring P)"}}, "mean_isomer_shift_mm_per_s": -0.23}, "structure": {"origin_choice": 2, "cell": {"a": 4.165, "c": 10.934}, "sites": [["La", "2c", 0.25, 0.25, 0.2337], ["Ir", "2a", 0.75, 0.25, 0], ["Ir", "2c", 0.25, 0.25, 0.6697], ["Sn", "2b", 0.75, 0.25, 0.5], ["P", "2c", 0.25, 0.25, 0.8774]], "relaxed_in": "r²SCAN", "starting_structure": "a calculated one from the Open Quantum Materials Database"}, "ground_state": {"method": "r²SCAN", "program": "dft", "energy_above_hull_meV_per_atom": 32, "magnetic_order": "none"}, "notes_on_the_results": {"notes": ["The parameters are for atoms at rest. Velocities are for the γ ray of 73 keV. The splitting has the sign of eQVzz, for the ground level's tabulated quadrupole moment Q of +751 mb (Stone, IAEA, INDC(NDS)-0833, 2021). A site's number counts its element's sites in the structure's order.", "By Löwdin's projections in the DFT code, Ir1's d orbitals hold 8.04 electrons, and dxy + dx²−y² − (dxz + dyz)/2 − dz² is −0.21, with z along the axis of Vzz; Ir2's d orbitals hold 8.19 electrons, and dxy + dx²−y² − (dxz + dyz)/2 − dz² is +0.13, with z along the axis of Vzz. These counts move charge from anions to cations, so they compare only between sites with like neighbours, and to about 0.03 electron. A positive imbalance makes Vzz more positive, but uneven p orbitals, which aren't counted, often outweigh it.", "The isomer shift is against Ir metal, from the density at the nucleus by a straight line that is fitted to the measured shifts of 7 sites. So few sites make the known error itself unsure, and five of them are complex ions, which we calculated in salts of our own choice."]}, "run_times": {"this_property": ["r²SCAN single point with electric field gradients (10 atoms, 2,000 k-points): 39 s on 4 vCPUs (AMD EPYC).", "r²SCAN single point with electric field gradients on a coarser k-mesh as a check (10 atoms, 968 k-points): 50 s on 4 vCPUs (Intel Xeon).", "r²SCAN single point (10 atoms, 432 k-points): 43 s on 4 vCPUs (Intel Xeon).", "Together these used 8.8 vCPU-minutes."]}}